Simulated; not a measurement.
{"formula": "C24H30Co2N4O16", "space_group": "P-1", "property": "magnetic ground state among collinear orders", "method": {"name": "r²SCAN+rVV10", "program": "dft", "known_error": "On insulators without a U in our tests, it told rightly whether a magnet has a net moment or is an antiferromagnet in 124 of 135, missed measured ordered moments by 0.4 μB on average, and gave an order to 9 of 22 that really have none. Its competing phases and elements may have used any of our builds. Put on one zero, their energies agreed within 0.13 meV per atom in nine of ten, but about one magnetic run in fifty ended in another state."}, "notes": ["The moments are spins alone, and a site's is that within a sphere whose radius is about 0.4 of its atom's shortest bond.", "A label such as N1 counts that element's sites, in the structure's order.", "Without a U, the gap in r²SCAN+rVV10 of a compound with moments on an open d shell can be several times too narrow."], "caution": "Some of these results are doubtful; see the notes after them.", "values": {"magnetic_order": "antiferromagnetic", "kind_of_order_is_decided_in_this_method": true, "net_moment_μB_per_formula_unit": 0.0, "site_moments_μB": {"N1": [0.03, -0.03], "N2": [0.03, -0.03], "Co": [2.6, -2.6], "O3": [0.04, -0.04]}, "list_of_orders": [{"order": "the ground state's order (spins opposed in all of the Co–Co pairs at 5.32 Å, none at 6.18 Å, all at 7.40 Å and none at 9.35 Å)", "energy_meV_per_magnetic_atom": -0.9}, {"order": "spins opposed in all of the Co–Co pairs at 5.32 Å, none at 6.18 Å, none at 7.40 Å and none at 9.35 Å", "energy_meV_per_magnetic_atom": -0.8}, {"order": "spins opposed in none of the Co–Co pairs at 5.32 Å, all at 6.18 Å, all at 7.40 Å and all at 9.35 Å", "energy_meV_per_magnetic_atom": -0.7}, {"order": "spins opposed in none of the Co–Co pairs at 5.32 Å, all at 6.18 Å, none at 7.40 Å and all at 9.35 Å", "energy_meV_per_magnetic_atom": -0.6}, {"order": "parallel spins", "energy_meV_per_magnetic_atom": 0}]}, "structure": {"cell": {"a": 6.182, "b": 9.35, "c": 11.965, "alpha": 83.63, "beta": 82.44, "gamma": 83.67}, "sites": [["N", "2i", 0.1072, 0.2744, 0.245], ["N", "2i", 0.0975, 0.8297, 0.3332], ["H", "2i", 0.0245, 0.0478, 0.8852], ["H", "2i", 0.013, 0.113, 0.0757], ["H", "2i", 0.2383, 0.1204, 0.6469], ["H", "2i", 0.2838, 0.5687, 0.0881], ["H", "2i", 0.2702, -0.0095, 0.4905], ["H", "2i", 0.2692, 0.7898, 0.0166], ["H", "2i", 0.32, 0.342, 0.5282], ["H", "2i", 0.3726, 0.5203, 0.4278], ["H", "2i", 0.3583, 0.5019, 0.7422], ["H", "2i", 0.4093, 0.3186, 0.1618], ["H", "2i", 0.4138, 0.1116, 0.4194], ["H", "2i", 0.4259, 0.7551, 0.3201], ["H", "2i", 0.5057, 0.7841, 0.0508], ["H", "2i", 0.4983, 0.0829, 0.1165], ["H", "2i", 0.5375, 0.9261, 0.1792], ["Co", "2i", 0.1496, 0.0478, 0.2819], ["C", "2i", 0.0202, 0.5674, 0.4639], ["C", "2i", 0.0496, 0.4468, 0.8342], ["C", "2i", 0.1068, 0.2021, 0.627], ["C", "2i", 0.1035, 0.675, 0.7276], ["C", "2i", 0.1514, 0.3286, 0.5613], ["C", "2i", 0.1692, 0.5018, 0.1399], ["C", "2i", 0.1372, 0.2957, 0.8739], ["C", "2i", 0.1877, 0.5378, 0.766], ["C", "2i", 0.2409, 0.3623, 0.1814], ["C", "2i", 0.2314, 0.5975, 0.4167], ["C", "2i", 0.2401, 0.776, 0.6486], ["C", "2i", 0.2626, 0.7289, 0.3544], ["O", "2i", 0.0258, 0.9528, 0.8572], ["O", "2i", 0.009, 0.2171, 0.9385], ["O", "2i", 0.1378, 0.896, 0.6149], ["O", "2i", 0.3383, 0.0253, 0.4151], ["O", "2i", 0.3322, 0.2556, 0.8389], ["O", "2i", 0.4228, 0.7946, 0.9858], ["O", "2i", 0.4429, 0.0167, 0.1822], ["O", "2i", 0.4361, 0.7372, 0.6194]], "relaxed_in": "r²SCAN+rVV10", "starting_structure": "a measured one from the Crystallography Open Database"}, "ground_state": {"method": "r²SCAN+rVV10", "program": "dft", "energy_above_hull_meV_per_atom": 143}, "notes_on_the_results": {"notes": ["By their coarse meshes of k-points, the list's energies can be several meV off.", "The lowest orders that were compared lie within 1 meV per magnetic atom of each other, so in this method the crystal would order only below about 10 K, if at all, unless other pairs of spins couple more strongly.", "Its volume ends 7% smaller than in the measured structure from which it began. The calculation leaves out thermal and zero-point expansion.", "Spins are opposed in all of the Co–Co pairs at 5.32 Å and in none at 6.18 Å. The spins form alternating (001) layers, 5.2 to 6.7 Å apart.", "This is the lowest state found from 22 collinear starts. The list's distances and energies, per Co, are from rougher runs with fewer k-points, on the structure relaxed from parallel spins. With the full k-points, and relaxed only where that promised a gain, this state lies 0.8 meV per Co below parallel spins. Relaxing this order promised next to no gain, so its structure is the one to which the parallel start relaxed. The list leaves out further states, from −0.6 up."]}}